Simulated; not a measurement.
{"formula": "Rb2KCuF6", "space_group": "I4/m", "property": "altermagnetism and spin splitting", "method": {"name": "r²SCAN", "program": "dft", "known_error": "Its classing of a given order agreed with a second analysis for all 137 antiferromagnets in our tests, so it is as sure as the calculated order and structure."}, "notes": ["In the calculated order, spins are opposed in half of the Cu–Cu pairs at 6.19 Å and in all at 8.74 Å. The real crystal's pattern can be another.", "The remaining notes are on the crystal's structure and ground state.", "r²SCAN can choose the wrong magnetic order, or give one to a crystal that really has none."], "caution": "The crystal's structure or ground state is in some doubt; see the notes after the results.", "values": {"is_altermagnet": false, "largest_spin_moment_within_a_sphere_μB": 1.22}, "structure": {"cell": {"a": 6.181, "c": 8.779}, "sites": [["Rb", "4d", 0, 0.5, 0.25], ["K", "2a", 0, 0, 0], ["Cu", "2b", 0, 0, 0.5], ["F", "4e", 0, 0, 0.2844], ["F", "8h", 0.2633, 0.3061, 0]], "relaxed_in": "r²SCAN", "starting_structure": "a calculated one from the Alexandria database"}, "ground_state": {"method": "r²SCAN", "program": "dft", "energy_above_hull_meV_per_atom": 0, "magnetic_order": "antiferromagnetic"}, "notes_on_the_results": {"notes": ["It isn't an altermagnet, since a translation takes one spin's atoms to the other's, which makes the two spins' bands the same at every k-point. None of the orders that were searched is one.", "The remaining notes are on the crystal's structure and ground state.", "Without a U, the gap in r²SCAN of a compound with moments on an open d shell can be several times too narrow."]}}